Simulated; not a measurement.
{"formula": "C16H14Cl2CuN4S2", "space_group": "P2_1/c", "property": "band gap and magnetic moments under pressure", "method": {"name": "r²SCAN+rVV10, from cells of slightly less and more volume with the shape and atoms relaxed, at 0 K", "program": "dft", "known_error": "In our tests of r²SCAN on nine mostly stiff crystals without moments, the gap's dE/d ln V was on average 1.0 eV from the measured one and its dE/dP 7 meV per GPa, though a soft crystal's error per GPa can be many times that, and those tests say nothing of a magnet's slopes."}, "notes": ["Its molecules, chains or layers are only weakly bound to one another, so the modulus, and any slope per GPa, is rough.", "The remaining notes are on the crystal's structure and ground state.", "r²SCAN binds monovalent Cu in halides too weakly against divalent Cu and the metal, by 0.3 to 0.5 eV for each Cu atom in our tests against measurement. So it makes the real CuCl, CuBr and CuI unstable, and halides with less Cu too stable.", "Without a U, the gap in r²SCAN+rVV10 of a compound with moments on an open d shell can be several times too narrow.", "r²SCAN+rVV10 can choose the wrong magnetic order, or give one to a crystal that really has none."], "caution": "Some of these results are doubtful; see the notes after them.", "structure": {"cell": {"a": 8.546, "b": 9.897, "c": 12.091, "beta": 122.36}, "sites": [["Cu", "2a", 0, 0, 0], ["C", "4e", 0.0043, -0.0156, 0.6559], ["C", "4e", 0.0303, 0.5204, 0.7488], ["C", "4e", 0.158, 0.5965, 0.1952], ["C", "4e", 0.2319, 0.5934, 0.4054], ["C", "4e", 0.4311, 0.2179, 0.9248], ["C", "4e", 0.4698, 0.1368, 0.4647], ["C", "4e", 0.4798, 0.0924, 0.5779], ["C", "4e", 0.4905, 0.0431, 0.3872], ["N", "4e", 0.0803, 0.5211, 0.375], ["N", "4e", 0.2737, 0.6332, 0.3194], ["H", "4e", 0.0883, 0.5149, 0.9446], ["H", "4e", 0.149, 0.5811, 0.7704], ["H", "4e", 0.1901, 0.635, 0.1255], ["H", "4e", 0.3187, 0.2088, 0.8219], ["H", "4e", 0.3961, 0.1616, 0.9861], ["H", "4e", 0.4639, 0.1654, 0.6379], ["H", "4e", 0.479, 0.0763, 0.2974], ["S", "4e", 0.3783, 0.6299, 0.5715], ["Cl", "4e", 0.1349, 0.2041, 0.063]], "relaxed_in": "r²SCAN+rVV10", "starting_structure": "a measured one from the Crystallography Open Database"}, "values": {"gap_slope_with_pressure_meV_per_GPa": -30.8, "gap_slope_with_log_volume_eV": 0.46, "least_direct_gap_slope_with_log_volume_eV": 0.92, "log_moment_slope_with_log_volume": null, "hydrostatic_bulk_modulus_GPa": 15.1}, "ground_state": {"method": "r²SCAN+rVV10", "program": "dft", "energy_above_hull_meV_per_atom": 266, "band_gap_eV": 1.37, "magnetic_order": "ferromagnetic", "kind_of_order_is_decided_in_this_method": false}, "notes_on_the_results": {"notes": ["With 2% less and more volume (steps of 0.02 in ln V), and the shape and atoms relaxed, in the same magnetic order, the pressure changes by +0.32 and −0.28 GPa, which is a bulk modulus of 15.1 GPa. Each 1% of volume changes a by 0.51%, b by 0.15% and c by 0.44%, and the angles too.", "The r²SCAN+rVV10 gap changes by −9 meV when squeezed and by +9 meV when stretched, so dE/d ln V is 0.46 eV and dE/dP is −30.8 meV per GPa.", "The least direct gap changes by −18 meV when squeezed and by +19 meV when stretched, so its dE/d ln V is 0.92 eV and its dE/dP is −61.3 meV per GPa.", "The moments are too weak for a slope, at 0.031 μB per atom. From the squeezed cell to the stretched one, the integral of the spin density's size is 0.031, 0.031 and 0.031 μB per atom.", "A slope of under 1 eV in the volume is within the method's error, so even its sign is unsure.", "The remaining notes are on the crystal's structure and ground state.", "Its volume ends 6% smaller than in the measured structure from which it began. The calculation leaves out thermal and zero-point expansion.", "The magnetic order is undecided, since the lowest states are too close to rank with confidence. The spins lie 7.8 Å or more apart and hardly couple, so they would be paramagnetic at all but the lowest temperatures."]}, "run_times": {"this_property": ["r²SCAN+rVV10 relaxation in a fixed cell, 9 runs (78 atoms, 54 k-points, spin-polarised): from 48 s (2 steps) to 7.5 min (9 steps) on 16 vCPUs, summing to 25 min.", "r²SCAN+rVV10 single point with band energies, 3 runs (78 atoms, 54 k-points, spin-polarised): from 37 s to 2.6 min (both of those: bands at 25 k-points) on 16 vCPUs, summing to 3.9 min.", "Together these used 7.6 vCPU-hours."]}}